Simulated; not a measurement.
{"formula": "RbInMo2O8", "space_group": "P-3m1", "property": "relaxed structure and formation energy", "method": {"name": "r²SCAN", "program": "dft", "known_error": "On oxides and halides in our tests, it missed measured formation enthalpies by 0.07 eV per atom and volumes by 1% on average. Its competing phases and elements may have used one too. Put on one zero, their energies agreed within 0.13 meV per atom in nine of ten, but about one magnetic run in fifty ended in another state."}, "notes": ["A learned potential took the relaxation's first steps, and DFT finished it. No distortion of lower symmetry was looked for, except any that an order of spins or orbitals brings, so the crystal may be unstable against one.", "The hull is built from a list of measured and predicted phases of these elements, in the same method. Most of those were relaxed by a learned potential and then loosely by DFT, which in a few left the potential's cell as it was.", "In our tests the cohesive energies of 22 transition metals missed by 0.4 eV per atom on average, and a compound carries its elements' errors in proportion.", "A label such as O1 counts that element's sites, in the structure's order.", "The formation energy is relative to bcc Rb, tetragonal In, bcc Mo and O₂ molecules.", "A real form can lie above another if it is made at high pressure or temperature. DFT can also misrank two forms, as r²SCAN puts rutile above anatase, and hcp Co above bcc.", "In a wide-gap oxide of Ti, V, Nb, Ta, Mo or W, the gap in r²SCAN is typically 0 to 15% below the measured edge of absorption, by our tests."], "values": {"formation_energy_eV_per_atom": -2.139, "energy_above_hull_meV_per_atom": 7, "cohesive_energy_eV_per_atom": 5.23, "band_gap_eV": 4.63, "gap_is_direct": true, "least_direct_gap_eV": 4.63, "density_g_per_cm3": 3.83, "volume_Å3_per_atom": 18.78, "magnetic_order": "none", "dimensions_of_bonding": 3, "is_polar": false, "nearest_neighbours_Å": {"Mo–O": 1.72, "In–O": 2.13, "Rb–O": 3.02}, "neighbours": {"Rb": "12 O (6 at 3.02 and 6 at 3.39 Å)", "In": "6 O at 2.13 Å [InO₆ octahedron, angles 87 to 93°]", "Mo": "4 O (1 at 1.72 and 3 at 1.78 Å) [MoO₄ tetrahedron]", "O1": "1 Mo at 1.72 Å and 3 Rb at 3.39 Å", "O2": "1 Mo at 1.78 Å, 1 In at 2.13 Å (Mo–O–In 161°) and 1 Rb at 3.02 Å"}, "shortest_distances_of_other_pairs_Å": {"Rb–In": 3.8, "In–Mo": 3.85, "Rb–Mo": 3.9}, "lowest_mixture_of_other_formulas": [{"formula": "In2Mo3O12", "space_group": "P2_1/c", "share_of_atoms": 0.567, "formation_energy_eV_per_atom": -2.044, "structure_is_from": "the Materials Project"}, {"formula": "Rb5InMo4O16", "space_group": "P2/c", "share_of_atoms": 0.433, "formation_energy_eV_per_atom": -2.227, "structure_is_from": "the Materials Project"}], "energy_above_that_mixture_meV_per_atom": -16}, "measured": ["Measured: volume 18.62 Å³/atom (diffraction)."], "structure": {"cell": {"a": 5.855, "c": 7.593}, "sites": [["Rb", "1a", 0, 0, 0], ["In", "1b", 0, 0, 0.5], ["Mo", "2d", "1/3", "2/3", 0.2559], ["O", "2d", "1/3", "2/3", 0.0294], ["O", "6i", 0.1667, 0.8333, 0.3292]], "relaxed_in": "r²SCAN", "before_relaxation": {"source": "a calculated one from the Materials Project", "space_group": "P-3m1", "cell": {"a": 5.848, "c": 7.588}, "sites": [["Rb", "1a", 0, 0, 0], ["In", "1b", 0, 0, 0.5], ["Mo", "2d", "1/3", "2/3", 0.255], ["O", "2d", "1/3", "2/3", 0.0285], ["O", "6i", 0.1668, 0.8332, 0.3286]]}}, "notes_on_the_results": {"notes": ["Through its 6 O, In shares corners with 6 Mo. Through its 4 O, Mo shares corners with 3 In. That count leaves out Rb.", "The crystal lies 7 meV per atom above another structure of this formula, a measured one (COD 1526668) in space group Pnma. That structure has a formation energy of −2.146 eV per atom and 16.7 Å³ per atom, and is listed with 48 atoms in its primitive cell. On its own mesh of k-points, that structure's gap is 4.3 eV in r²SCAN.", "The relaxed crystal is itself among the listed phases, one from the Materials Project, and the Materials Project or the COD lists a sample in its space group.", "No moments survive from a start with parallel spins.", "The band gap is direct, at M."]}, "run_times": {"relaxation_and_ground_state": ["r²SCAN single point, 2 runs (12 atoms): 5 s (48 k-points, spin-polarised) and 11 s (240 k-points) on 4 vCPUs.", "r²SCAN relaxation (12 atoms, 48 k-points, 5 steps): 12 s on 4 vCPUs (Intel Xeon Platinum 8259CL).", "r²SCAN single point with band energies, 2 runs (12 atoms, 48 k-points): 8 s (bands at 17 k-points) and 12 s (bands at 38 k-points) on 4 vCPUs (AMD EPYC).", "Together these used 3.2 vCPU-minutes."]}}